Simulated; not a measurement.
{"formula": "SrAs", "space_group": "P-6m2", "property": "refractive index and optical absorption", "method": {"name": "r²SCAN+rVV10 by independent particles, moved to HSE06's gap, without excitons, local fields, phonons or spin–orbit coupling", "program": "dft", "known_error": "In our tests on 54 crystals with direct gaps over 1.2 eV, it missed the refractive index measured below the gap by 3% on average, while Abbe numbers were about a quarter too high, and absorption near the edge was often only half the measured."}, "notes": ["Local fields, which are strong in a molecule or a molecular ion, would lower the index most along its bonds, and can halve the birefringence."], "caution": "Some of these results are doubtful; see the notes after them.", "values": {"refractive_index_at_long_wavelengths": 2.87, "electronic_permittivity": 8.22, "refractive_index_at_589_nm": 3.93, "refractive_index_at_589_nm_by_polarisation": {"across c": 2.7, "along c": 5.63}, "birefringence_at_long_wavelengths": 1.026, "birefringence_at_589_nm": 2.932, "abbe_number": null, "onset_of_direct_absorption_at_1_per_μm_eV": 2.0, "onset_above_band_gap_eV": 1.48, "onset_of_direct_absorption_at_10_per_μm_eV": 2.22, "direct_absorption_at_589_nm_per_μm": 2.0, "efficiency_of_an_ideal_solar_cell_0.5_μm_thick_by_direct_absorption_percent": 4.7}, "structure": {"cell": {"a": 4.836, "c": 6.056}, "sites": [["Sr", "1a", 0, 0, 0], ["Sr", "1d", "1/3", "2/3", 0.5], ["As", "2i", "2/3", "1/3", 0.2167]], "relaxed_in": "r²SCAN+rVV10", "starting_structure": "a calculated one from the Alexandria database"}, "ground_state": {"method": "r²SCAN+rVV10", "program": "dft", "energy_above_hull_meV_per_atom": 31, "magnetic_order": "none"}, "notes_on_the_results": {"notes": ["Every transition is moved up by 0.38 eV, which makes the least direct gap 1.40 eV, as in HSE06. The band gap in HSE06 is 0.51 eV, and without phonons nothing is absorbed between the two.", "The transition across r²SCAN+rVV10's least direct gap, at A, is weak: its Kane energy 2|p|²/m is 0.54 eV, as a mean over polarisations (0.81 across c and 0.00 along c). That is summed over the 2 transitions within about 0.03 eV of the lowest. The first transition at that point whose mean Kane energy is 1 eV or more lies 0.73 eV higher.", "Direct absorption that is under 1 per μm, but can still matter in a thick piece, begins at the least direct gap of 1.40 eV.", "Some polarisation reaches 1 per μm at 1.51 eV, and at 2.03 eV all of them do, a spread of 0.52 eV. By axis, it is first reached at 1.51 eV across c and 2.03 eV along c. In between, the strongest absorption falls back to 1.1 per μm, at 1.90 eV.", "Up to 8 eV, the mean ε₂, smoothed by 0.1 eV, has peaks of 18 at 2.6 eV and 11 at 5.5 eV.", "Light of 589 nm lies above the direct gap, so the index there is the real part of a complex one, which we haven't tested and which can change fast with the wavelength. The mean index rises by 1.1385 from 656 to 486 nm, for an Abbe number of 2.6, which doesn't count, since the crystal absorbs at or near those wavelengths.", "Sunlight (AM1.5G) offers 66.4 mA/cm² above the band gap of 0.51 eV, of which a film 500 nm thick on a mirror, with no reflection at its front, absorbs 22.6 by direct transitions. With only the radiative loss of a perfect absorber with that gap, a film's efficiency would be 4.7%. With so indirect a gap a real film also absorbs with a phonon's help, as silicon does, and could be far more efficient.", "Spin–orbit coupling, which is left out, narrows the band gap by 0.08 eV, and may move the onsets by as much.", "The onsets share the error of HSE06's gap. In our tests on 27 semiconductors to which it gave under 1 eV, HSE06 missed the measured gap by 0.2 eV on average.", "The remaining notes are on the crystal's structure and ground state.", "The crystal lies 31 meV per atom above another structure of this formula, one from the Materials Project in space group P-62m.", "In r²SCAN+rVV10, a gap as narrow as this crystal's is often half the real one, or less."]}, "run_times": {"this_property": ["HSE06 single point with band energies (4 atoms, 180 k-points, bands at 1 k-point): 12 s on 16 vCPUs (AMD EPYC).", "r²SCAN+rVV10 single point with independent-particle optics (4 atoms, 384 k-points, 58 bands, k·p interpolation between the k-points): 35 s on 4 vCPUs (AMD EPYC).", "r²SCAN+rVV10 single point with independent-particle optics (4 atoms, 384 k-points, 1 k-point for the optics, 18 empty bands): 16 s on 4 vCPUs (AMD EPYC).", "Together these used 6.6 vCPU-minutes."]}}